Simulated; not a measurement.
{"material": "amorphous SiO₂/largely crystalline HfO₂ with an oxide layer of 75% Ta and 25% Al", "family": "dipole layers between amorphous silica and largely crystalline hafnia", "design": {"dopant": "Al", "codopant": "Ta", "share": 75}, "added_cations_1e14_per_cm2": {"Al": 1.81, "Ta": 5.44}, "method": "Learned potentials made this structure. NEP89 quenched the two films, and PET-MAD relaxed them, and then, with every mass set to 25 u, melted the middle of the stack at 5000 K, held it at 3200 K for 4.5 ps, cooled it to 1400 K in 9 ps and then to 100 K, and relaxed it. r²SCAN at 500 eV (PAW, Γ point, dipole correction) then relaxed it for up to 12 steps, towards 0.12 eV/Å. Atoms tagged 0 stayed where the potentials put them, and those tagged 2 moved as one body. The undoped stacks' and crystalline oxides' values were calculated beforehand in the DFT code, with the same PAW files. A threshold shift is the vacuum step of a blank, which is the same stack with a layer of HfO₂, less this stack's.", "check_against_measurements": "This method missed its check: for six elements, differences between mean shifts were 0.32 V off, where 0.25 was allowed and predicting no change gives 0.44. That supports a large change's direction, and not its size. The other quantities are unchecked. Measured with Al alone, in other stacks: +40 mV for each 10¹⁴/cm² (Suarez-Segovia et al., IEEE Electron Device Letters), and +0.12 V for 0.56 nm of its oxide (Zheng et al., IEEE Transactions on Electron Devices, 2022).", "limits": "There is no silicon channel, gate metal or fixed charge, and the layer was put at the interface by hand. The potentials have no explicit long-range electrostatics. PET-MAD's energies favour large dipoles more than r²SCAN's do, so it probably exaggerates differences between layers. The slab's free faces can set its gap. The melt's height is fixed by an assumed volume for each oxide, which the added thickness mostly repeats.", "note": "This is one small glass. Its step scatters from glass to glass by 0.6 to 1.2 V, depending on the layer, so only the mean of many is a prediction. A state's shares are as the DFT code divides it among the atoms, and another division would give other shares.", "zero_of_the_shifts": "The blank only adds HfO₂ to HfO₂, which should shift nothing, yet its vacuum step lies 0.26 ± 0.05 V from that of the stack with no layer, for an unknown cause. So the zero of these shifts is unsure by about that much, and those from the blank were mostly more negative than the measured ones.", "threshold_shift_of_all_cells_V": {"mean": 0.017, "standard_error": 0.079, "cells": 126, "mean_from_the_stack_with_no_layer": 0.278}, "r2SCAN": {"vacuum_step_hafnia_less_silica_eV": -0.978, "slab_gap_eV": 3.526, "highest_filled_state_shares": {"Si": 0.0, "O": 0.95, "Hf": 0.05, "Ta": 0.0, "Al": 0.0}, "lowest_empty_state_shares": {"Si": 0.0, "O": 0.4, "Hf": 0.19, "Ta": 0.4, "Al": 0.01}, "threshold_shift_V": 0.126, "largest_force_left_eV_per_angstrom": 0.104, "dopants": {"Al": {"effective_coordination_number": 3.96, "oxygen_bond_angstrom": 1.756, "share_of_its_oxygens_on_Si": 0.29, "share_of_its_oxygens_on_Hf": 0.14}, "Ta": {"effective_coordination_number": 4.68, "oxygen_bond_angstrom": 1.924, "share_of_its_oxygens_on_Si": 0.18, "share_of_its_oxygens_on_Hf": 0.57}}, "Si_O_Si_bridges": 43, "oxygens_on_one_Si": 10, "O_O_bonds": 0}, "structure_from_the_learned_potentials": {"cell_angstrom": [10.5, 10.5, 30.0], "elements": "Si O Si O O O O O O Si O O O O Si Si O Si O Si O O O O Si O Si Si O O Si O O Si Si Si O O O Si O Si O O O Si Si Si Si O O O O O O O O O O O Si Si O O Si O O Si O O O O O O O Hf Hf O O Hf O O O Hf O O Hf O Hf O O Hf O Hf O O Hf Hf O O Hf O O Hf O O O O Hf Hf Hf O O O O O Hf O Hf O O O O O O O O Hf Hf O O O Hf Hf Hf O O O O O O Hf Hf O O O O O O O Ta O Ta O O Ta O O O O Ta O O Al Ta Ta Al O O O", "tags": "00010100001101010001111001111001111101100101001000011001000111011110001111212111112121212121211111221211212122221112212222211211122122121222122211111111111111111111111111", "positions_angstrom": [[9.522, 5.212, 6.662], [1.116, 10.161, 7.873], [8.882, 2.516, 6.655], [1.995, 8.6, 11.143], [2.77, 6.05, 5.83], [7.527, 3.876, 12.752], [8.828, 3.955, 5.878], [6.67, 3.954, 9.228], [2.35, 8.626, 5.948], [1.227, 9.735, 6.283], [7.166, 5.769, 14.539], [8.225, 6.46, 12.236], [7.623, 1.512, 6.388], [4.738, 7.907, 10.565], [9.323, 7.994, 6.602], [3.237, 4.414, 9.411], [2.025, 3.406, 5.567], [4.542, 7.228, 9.113], [2.175, 1.933, 7.618], [2.388, 10.142, 11.307], [9.001, 1.083, 12.097], [0.687, 1.944, 9.662], [1.019, 0.264, 12.105], [5.944, 7.46, 8.294], [6.15, 8.318, 6.914], [3.773, 10.352, 12.059], [9.212, 7.499, 11.539], [9.088, 9.111, 9.078], [2.66, 0.295, 9.863], [8.635, 5.38, 8.03], [1.447, 2.0, 6.161], [6.44, 10.435, 12.581], [6.169, 2.13, 11.062], [4.399, 9.45, 15.793], [7.149, 5.437, 12.962], [0.443, 3.369, 10.479], [1.71, 0.561, 5.44], [4.172, 3.128, 9.74], [2.919, 3.842, 18.722], [3.375, 7.465, 6.398], [9.518, 6.581, 5.82], [5.053, 9.742, 12.839], [7.717, 8.217, 6.494], [4.18, 5.719, 9.695], [3.365, 7.484, 8.023], [2.111, 4.739, 6.544], [1.644, 7.287, 12.017], [8.258, 4.146, 9.005], [6.875, 0.624, 7.554], [3.033, 4.495, 7.839], [9.944, 7.774, 8.108], [4.675, 10.198, 14.389], [0.569, 3.118, 12.095], [5.924, 9.937, 7.007], [8.842, 2.826, 8.253], [10.047, 10.011, 10.052], [4.935, 7.755, 5.943], [0.576, 4.932, 7.042], [10.242, 9.147, 5.914], [0.211, 6.782, 11.418], [9.91, 10.34, 11.656], [5.722, 2.68, 9.643], [5.98, 1.523, 8.547], [8.471, 8.037, 10.158], [4.608, 6.963, 11.933], [9.456, 4.087, 10.205], [9.515, 8.913, 12.351], [1.67, 0.915, 8.77], [10.326, 1.927, 6.284], [8.086, 10.448, 8.4], [1.77, 4.312, 10.112], [3.042, 6.436, 12.059], [8.414, 4.557, 17.13], [9.91, 6.225, 15.197], [1.401, 4.73, 24.556], [8.145, 0.128, 19.176], [8.406, 6.175, 23.025], [1.54, 9.02, 20.282], [4.818, 6.387, 20.817], [6.714, 7.693, 20.445], [5.759, 2.214, 14.263], [8.717, 1.267, 20.703], [6.649, 2.339, 22.55], [10.261, 2.576, 20.52], [1.394, 2.286, 24.493], [0.739, 4.406, 17.529], [3.15, 3.582, 24.132], [8.315, 9.035, 20.613], [6.651, 3.589, 24.136], [0.198, 8.854, 16.084], [4.904, 9.98, 24.552], [3.171, 7.845, 20.474], [10.148, 7.582, 22.534], [10.113, 8.017, 20.39], [4.949, 8.893, 20.626], [8.496, 6.553, 20.78], [4.867, 10.442, 19.226], [3.214, 2.474, 20.424], [6.654, 10.309, 22.739], [8.407, 9.987, 24.55], [1.281, 5.116, 19.354], [3.154, 5.053, 22.74], [4.587, 0.979, 20.912], [4.747, 5.079, 19.242], [10.15, 10.308, 22.728], [5.422, 8.317, 16.346], [3.149, 2.332, 22.544], [6.691, 8.884, 18.688], [4.904, 0.924, 23.03], [10.154, 8.836, 24.118], [1.402, 0.92, 23.017], [10.143, 2.336, 22.538], [1.352, 6.549, 20.9], [3.166, 1.054, 18.852], [4.852, 3.578, 20.399], [8.402, 2.294, 24.502], [4.904, 6.171, 23.029], [1.464, 3.774, 20.824], [3.155, 8.834, 24.122], [6.664, 7.587, 22.543], [3.158, 7.58, 22.54], [3.156, 10.305, 22.732], [4.898, 4.732, 24.56], [8.086, 9.629, 16.289], [2.983, 6.383, 18.968], [1.403, 7.539, 24.488], [3.59, 8.741, 18.448], [0.816, 1.988, 13.679], [7.165, 1.887, 12.661], [8.414, 7.543, 24.5], [6.653, 5.06, 22.746], [1.146, 0.744, 16.903], [8.402, 0.928, 23.024], [1.403, 6.166, 23.021], [1.329, 0.161, 18.987], [4.897, 2.289, 24.506], [9.545, 4.262, 19.684], [4.909, 7.54, 24.498], [8.403, 4.737, 24.557], [10.153, 5.054, 22.736], [10.195, 6.668, 18.814], [6.659, 8.837, 24.128], [10.149, 3.583, 24.128], [1.405, 9.98, 24.543], [6.425, 0.979, 18.809], [8.988, 1.201, 17.632], [8.007, 6.969, 17.108], [1.331, 1.109, 20.876], [0.942, 3.029, 15.348], [4.825, 5.856, 17.265], [3.62, 7.225, 17.198], [1.384, 7.65, 13.584], [0.843, 7.334, 15.343], [4.932, 8.139, 13.019], [2.786, 1.613, 13.961], [4.229, 1.695, 15.136], [5.683, 5.794, 12.246], [4.445, 0.342, 16.626], [3.066, 8.55, 15.752], [0.694, 2.144, 18.776], [9.737, 0.098, 16.339], [2.064, 6.402, 16.459], [3.459, 2.914, 16.308], [8.303, 5.773, 15.821], [8.56, 5.561, 18.676], [1.624, 2.846, 17.11], [7.088, 8.424, 17.024], [6.716, 5.847, 19.201], [9.882, 0.915, 14.666], [10.049, 9.613, 18.796]]}, "structure_after_r2SCAN": {"cell_angstrom": [10.5, 10.5, 30.0], "elements": "Si O Si O O O O O O Si O O O O Si Si O Si O Si O O O O Si O Si Si O O Si O O Si Si Si O O O Si O Si O O O Si Si Si Si O O O O O O O O O O O Si Si O O Si O O Si O O O O O O O Hf Hf O O Hf O O O Hf O O Hf O Hf O O Hf O Hf O O Hf Hf O O Hf O O Hf O O O O Hf Hf Hf O O O O O Hf O Hf O O O O O O O O Hf Hf O O O Hf Hf Hf O O O O O O Hf Hf O O O O O O O Ta O Ta O O Ta O O O O Ta O O Al Ta Ta Al O O O", "tags": "00010100001101010001111001111001111101100101001000011001000111011110001111212111112121212121211111221211212122221112212222211211122122121222122211111111111111111111111111", "positions_angstrom": [[9.522, 5.212, 6.662], [1.116, 10.161, 7.873], [8.882, 2.516, 6.655], [1.971, 8.68, 11.192], [2.77, 6.05, 5.83], [7.472, 3.976, 12.723], [8.828, 3.955, 5.878], [6.67, 3.954, 9.228], [2.35, 8.626, 5.948], [1.227, 9.735, 6.283], [7.099, 5.843, 14.554], [8.186, 6.555, 12.271], [7.623, 1.512, 6.388], [4.699, 7.948, 10.553], [9.323, 7.994, 6.602], [3.24, 4.423, 9.411], [2.025, 3.406, 5.567], [4.542, 7.228, 9.113], [2.175, 1.933, 7.618], [2.346, 10.226, 11.342], [8.952, 1.157, 12.056], [0.69, 1.966, 9.655], [0.974, 0.346, 12.12], [5.944, 7.46, 8.294], [6.15, 8.318, 6.914], [3.725, 10.481, 12.093], [9.179, 7.574, 11.556], [9.089, 9.135, 9.08], [2.65, 0.317, 9.875], [8.635, 5.38, 8.03], [1.447, 2.0, 6.161], [6.405, 10.529, 12.66], [6.151, 2.148, 11.066], [4.283, 9.691, 15.83], [7.101, 5.531, 12.974], [0.444, 3.396, 10.464], [1.71, 0.561, 5.44], [4.168, 3.13, 9.724], [2.77, 4.142, 18.71], [3.375, 7.465, 6.398], [9.518, 6.581, 5.82], [4.992, 9.878, 12.894], [7.717, 8.217, 6.494], [4.181, 5.726, 9.699], [3.365, 7.484, 8.023], [2.111, 4.739, 6.544], [1.6, 7.372, 12.058], [8.258, 4.146, 9.005], [6.875, 0.624, 7.554], [3.033, 4.495, 7.839], [9.944, 7.774, 8.108], [4.605, 10.388, 14.422], [0.555, 3.189, 12.082], [5.924, 9.937, 7.007], [8.842, 2.826, 8.253], [10.041, 10.049, 10.05], [4.935, 7.755, 5.943], [0.576, 4.932, 7.042], [10.242, 9.147, 5.914], [0.176, 6.858, 11.445], [9.879, 10.418, 11.65], [5.718, 2.685, 9.639], [5.98, 1.523, 8.547], [8.452, 8.078, 10.157], [4.557, 7.074, 11.962], [9.456, 4.104, 10.192], [9.466, 8.998, 12.355], [1.67, 0.915, 8.77], [10.326, 1.927, 6.284], [8.086, 10.448, 8.4], [1.772, 4.336, 10.106], [3.0, 6.522, 12.087], [8.273, 4.818, 17.225], [9.794, 6.428, 15.256], [1.248, 5.108, 24.568], [8.002, 0.471, 19.196], [8.253, 6.553, 23.038], [1.398, 9.368, 20.289], [4.668, 6.752, 20.837], [6.563, 8.067, 20.466], [5.698, 2.378, 14.244], [8.576, 1.634, 20.693], [6.496, 2.718, 22.562], [10.123, 2.933, 20.536], [1.241, 2.665, 24.506], [0.616, 4.69, 17.504], [2.996, 3.961, 24.145], [8.173, 9.389, 20.643], [6.498, 3.968, 24.149], [0.078, 9.099, 16.083], [4.751, 10.359, 24.565], [3.024, 8.186, 20.488], [9.995, 7.96, 22.547], [9.979, 8.361, 20.4], [4.814, 9.252, 20.628], [8.368, 6.909, 20.774], [4.703, 10.79, 19.221], [3.057, 2.815, 20.434], [6.501, 10.688, 22.752], [8.254, 10.365, 24.563], [1.125, 5.44, 19.338], [3.001, 5.432, 22.753], [4.417, 1.326, 20.903], [4.625, 5.415, 19.288], [9.997, 10.687, 22.741], [5.3, 8.562, 16.384], [2.996, 2.71, 22.557], [6.593, 9.198, 18.677], [4.751, 1.302, 23.043], [10.001, 9.214, 24.131], [1.248, 1.299, 23.03], [9.99, 2.714, 22.551], [1.189, 6.897, 20.894], [2.995, 1.387, 18.838], [4.683, 3.933, 20.454], [8.249, 2.672, 24.514], [4.751, 6.55, 23.041], [1.331, 4.126, 20.821], [3.002, 9.213, 24.135], [6.511, 7.966, 22.556], [3.004, 7.959, 22.552], [3.003, 10.684, 22.744], [4.745, 5.111, 24.573], [7.955, 9.868, 16.218], [2.853, 6.69, 19.006], [1.25, 7.917, 24.5], [3.468, 9.024, 18.468], [0.765, 2.148, 13.719], [7.136, 1.976, 12.679], [8.26, 7.922, 24.513], [6.5, 5.438, 22.759], [0.988, 1.03, 16.926], [8.249, 1.306, 23.036], [1.25, 6.545, 23.034], [1.162, 0.5, 19.002], [4.744, 2.668, 24.518], [9.472, 4.64, 19.705], [4.756, 7.918, 24.511], [8.25, 5.116, 24.57], [10.0, 5.432, 22.749], [10.055, 7.021, 18.796], [6.506, 9.215, 24.141], [9.996, 3.962, 24.141], [1.252, 10.359, 24.556], [6.277, 1.309, 18.833], [8.816, 1.464, 17.595], [7.866, 7.225, 17.103], [1.176, 1.469, 20.885], [0.884, 3.268, 15.33], [4.685, 6.126, 17.296], [3.486, 7.501, 17.229], [1.333, 7.745, 13.619], [0.713, 7.552, 15.374], [4.843, 8.274, 13.035], [2.713, 1.76, 14.007], [4.167, 1.923, 15.156], [5.636, 5.916, 12.28], [4.335, 0.584, 16.665], [2.936, 8.823, 15.781], [0.515, 2.47, 18.772], [9.599, 0.339, 16.348], [1.926, 6.665, 16.522], [3.374, 3.163, 16.292], [8.184, 5.97, 15.867], [8.418, 5.913, 18.714], [1.524, 3.139, 17.125], [6.975, 8.7, 17.026], [6.571, 6.194, 19.253], [9.761, 1.146, 14.668], [9.894, 9.932, 18.79]]}, "run_times": ["melt and quench of 2 cells with the learned potential PET-MAD, 64 runs (170 atoms): 2,696 to 5,265 s each on 4 vCPUs (AMD EPYC, Intel Xeon).", "r²SCAN relaxation, 128 runs (170 atoms): 122 to 1,030 s each on 16 vCPUs (AMD EPYC, Intel Xeon).", "HSE06 single point, 4 runs (170 atoms): 577 to 1,175 s each on 16 vCPUs (Intel Xeon)."]}